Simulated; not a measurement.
{"material": "amorphous SiO₂/largely crystalline HfO₂ with an oxide layer of 75% Ti and 25% Te", "family": "dipole layers between amorphous silica and largely crystalline hafnia", "design": {"dopant": "Ti", "codopant": "Te", "share": 25}, "added_cations_1e14_per_cm2": {"Te": 1.81, "Ti": 5.44}, "method": "Learned potentials made this structure. NEP89 quenched the two films, and PET-MAD relaxed them, and then, with every mass set to 25 u, melted the middle of the stack at 5000 K, held it at 3200 K for 4.5 ps, cooled it to 1400 K in 9 ps and then to 100 K, and relaxed it. r²SCAN at 500 eV (PAW, Γ point, dipole correction) then relaxed it for up to 12 steps, towards 0.12 eV/Å. Atoms tagged 0 stayed where the potentials put them, and those tagged 2 moved as one body. The undoped stacks' and crystalline oxides' values were calculated beforehand in the DFT code, with the same PAW files. A threshold shift is the vacuum step of a blank, which is the same stack with a layer of HfO₂, less this stack's.", "check_against_measurements": "This method missed its check: for six elements, differences between mean shifts were 0.32 V off, where 0.25 was allowed and predicting no change gives 0.44. That supports a large change's direction, and not its size. The other quantities are unchecked. No measured shift was compared for Te. Measured with Ti alone, in other stacks: about +0.25 V for 1 nm of its oxide (Maeng et al., Applied Physics Letters 96, 082905, 2010).", "limits": "There is no silicon channel, gate metal or fixed charge, and the layer was put at the interface by hand. The potentials have no explicit long-range electrostatics. PET-MAD's energies favour large dipoles more than r²SCAN's do, so it probably exaggerates differences between layers. The slab's free faces can set its gap. The melt's height is fixed by an assumed volume for each oxide, which the added thickness mostly repeats.", "note": "This is one small glass. Its step scatters from glass to glass by 0.6 to 1.2 V, depending on the layer, so only the mean of many is a prediction. A state's shares are as the DFT code divides it among the atoms, and another division would give other shares.", "zero_of_the_shifts": "The blank only adds HfO₂ to HfO₂, which should shift nothing, yet its vacuum step lies 0.26 ± 0.05 V from that of the stack with no layer, for an unknown cause. So the zero of these shifts is unsure by about that much, and those from the blank were mostly more negative than the measured ones.", "threshold_shift_of_all_cells_V": {"mean": -0.373, "standard_error": 0.063, "cells": 126, "mean_from_the_stack_with_no_layer": -0.104}, "r2SCAN": {"vacuum_step_hafnia_less_silica_eV": -1.081, "slab_gap_eV": 3.179, "highest_filled_state_shares": {"O": 0.93, "Si": 0.02, "Hf": 0.0, "Ti": 0.03, "Te": 0.01}, "lowest_empty_state_shares": {"O": 0.2, "Si": 0.0, "Hf": 0.04, "Ti": 0.75, "Te": 0.01}, "threshold_shift_V": -0.336, "largest_force_left_eV_per_angstrom": 0.06, "dopants": {"Te": {"effective_coordination_number": 3.14, "oxygen_bond_angstrom": 1.894, "share_of_its_oxygens_on_Si": 0.57, "share_of_its_oxygens_on_Hf": 0.29}, "Ti": {"effective_coordination_number": 4.25, "oxygen_bond_angstrom": 1.867, "share_of_its_oxygens_on_Si": 0.5, "share_of_its_oxygens_on_Hf": 0.38}}, "Si_O_Si_bridges": 37, "oxygens_on_one_Si": 22, "O_O_bonds": 0}, "structure_from_the_learned_potentials": {"cell_angstrom": [10.5, 10.5, 29.0], "elements": "O O O O O O Si O O O O O Si Si O O Si O O Si O O Si Si O O O Si O Si Si O O O O O Si O O O Si O O Si Si Si O Si Si Si Si Si O O Si Si O O O O O Si O O Si O O O O O O O Hf O Hf Hf O Hf Hf Hf O Hf O O O O O O O Hf Hf O Hf Hf O O O O Hf O O O Hf O O O O Hf O O O O O Hf O O O Hf Hf Hf O Hf O O O Hf Hf O O O O O O O O O O Hf Hf O O O Hf O O Ti Ti O Ti O Ti O O Te O O O O O O O Ti O O O Te Ti O", "tags": "110111010000111101000011111101010110011010100010111110011111100110000001211121212222122121212111212211212112111221112111122221221122122221211122111111111111111111111111", "positions_angstrom": [[6.509, 0.804, 10.6], [3.269, 9.178, 15.417], [5.738, 10.232, 6.198], [5.726, 9.08, 15.103], [2.03, 9.57, 9.644], [4.152, 2.723, 12.441], [6.43, 6.566, 7.427], [0.854, 3.466, 14.752], [1.25, 0.537, 7.311], [0.655, 1.933, 5.191], [3.642, 8.702, 6.636], [6.142, 5.999, 8.948], [3.84, 1.848, 13.722], [5.374, 7.171, 9.872], [0.088, 8.924, 11.403], [1.598, 0.788, 16.44], [0.728, 7.141, 7.828], [2.268, 1.704, 9.366], [9.621, 7.134, 5.281], [8.644, 1.46, 8.166], [10.139, 5.967, 7.585], [3.02, 0.403, 5.518], [7.076, 6.662, 12.428], [8.646, 9.774, 15.053], [2.213, 4.757, 16.553], [4.04, 0.151, 10.722], [2.299, 7.458, 11.496], [2.225, 4.281, 15.052], [0.461, 9.756, 5.086], [5.997, 10.227, 14.03], [0.999, 1.764, 8.348], [4.758, 2.699, 9.706], [2.16, 6.698, 7.175], [0.812, 7.317, 9.412], [3.408, 2.968, 14.948], [4.944, 6.432, 6.712], [1.363, 0.512, 5.695], [7.501, 2.42, 8.865], [9.17, 0.298, 16.25], [7.773, 0.113, 7.94], [3.121, 0.234, 9.408], [8.379, 9.39, 5.769], [9.662, 9.174, 13.914], [7.14, 9.61, 6.826], [4.124, 10.233, 6.576], [3.674, 7.267, 7.347], [5.69, 9.673, 12.528], [10.28, 2.947, 6.176], [1.361, 8.347, 10.533], [9.799, 8.16, 12.633], [3.598, 8.142, 16.651], [6.302, 2.307, 9.964], [1.652, 2.258, 11.772], [0.056, 8.493, 7.232], [9.87, 8.713, 5.779], [5.549, 10.063, 10.973], [1.537, 1.719, 20.218], [8.272, 7.737, 12.148], [3.525, 6.322, 18.756], [2.742, 4.698, 11.015], [7.557, 0.131, 14.194], [9.252, 5.818, 6.229], [8.962, 2.128, 6.714], [5.796, 8.759, 10.042], [7.494, 4.24, 16.347], [9.746, 4.379, 5.585], [3.961, 7.389, 8.942], [6.796, 8.162, 7.49], [7.65, 5.815, 6.634], [4.055, 0.388, 8.069], [0.745, 3.134, 7.491], [10.037, 1.407, 9.021], [5.26, 6.716, 22.384], [0.149, 1.208, 14.207], [5.334, 0.351, 18.576], [8.768, 5.825, 18.594], [5.259, 2.832, 23.857], [6.983, 8.374, 19.817], [3.509, 4.128, 23.487], [0.011, 3.229, 19.703], [1.76, 2.832, 23.86], [7.01, 9.379, 23.485], [0.01, 0.349, 22.099], [7.009, 2.878, 21.903], [0.062, 9.922, 18.388], [5.262, 8.084, 23.855], [5.259, 0.024, 23.909], [2.574, 5.348, 13.911], [3.507, 2.877, 21.902], [10.312, 2.06, 15.992], [3.509, 9.378, 23.485], [8.764, 6.994, 20.263], [7.007, 4.128, 23.487], [1.579, 5.874, 18.141], [5.338, 6.957, 20.257], [7.169, 4.328, 18.005], [3.509, 0.35, 22.096], [8.741, 9.497, 20.039], [8.757, 6.714, 22.385], [0.013, 8.128, 21.899], [10.36, 4.601, 18.13], [8.831, 1.732, 20.193], [0.01, 9.376, 23.486], [7.016, 9.695, 18.229], [3.51, 5.6, 22.098], [6.431, 6.835, 13.894], [5.823, 6.628, 11.362], [1.759, 6.714, 22.383], [5.073, 1.14, 16.7], [1.92, 4.177, 19.543], [5.307, 1.71, 20.219], [8.76, 8.083, 23.856], [8.759, 0.025, 23.914], [7.07, 3.044, 19.8], [3.343, 1.296, 18.589], [1.655, 7.047, 20.195], [0.01, 2.876, 21.905], [8.71, 0.372, 18.533], [0.056, 8.415, 19.779], [3.575, 3.009, 19.737], [8.093, 8.455, 15.808], [5.26, 1.465, 22.385], [3.51, 8.127, 21.9], [1.759, 5.274, 23.91], [5.259, 5.274, 23.912], [5.35, 5.664, 18.571], [1.759, 1.464, 22.387], [8.761, 2.833, 23.86], [7.914, 5.235, 12.491], [5.357, 4.262, 20.034], [8.756, 5.274, 23.913], [7.008, 5.6, 22.098], [2.168, 7.491, 17.011], [7.013, 8.129, 21.9], [1.759, 8.082, 23.854], [7.012, 0.352, 22.097], [1.76, 0.023, 23.913], [3.538, 8.154, 19.793], [0.008, 4.128, 23.489], [1.981, 9.571, 19.794], [6.985, 6.918, 18.368], [8.727, 4.306, 20.02], [8.761, 1.465, 22.388], [0.007, 5.6, 22.099], [4.87, 7.045, 16.51], [3.197, 3.054, 10.883], [6.57, 7.457, 15.579], [9.041, 2.582, 12.357], [1.656, 5.868, 12.386], [2.734, 0.678, 13.708], [1.598, 0.556, 18.718], [10.337, 7.106, 18.247], [4.363, 3.748, 17.866], [1.653, 10.138, 14.892], [8.697, 3.24, 15.971], [10.465, 1.897, 18.12], [7.058, 1.672, 18.351], [6.131, 3.711, 15.644], [6.718, 3.423, 11.093], [0.465, 4.486, 12.334], [4.047, 9.079, 17.944], [4.751, 2.786, 16.381], [5.214, 9.462, 20.108], [5.234, 1.175, 14.157], [0.236, 6.926, 13.049], [7.446, 3.425, 12.8], [0.369, 2.766, 12.858], [7.757, 5.806, 16.107]]}, "structure_after_r2SCAN": {"cell_angstrom": [10.5, 10.5, 29.0], "elements": "O O O O O O Si O O O O O Si Si O O Si O O Si O O Si Si O O O Si O Si Si O O O O O Si O O O Si O O Si Si Si O Si Si Si Si Si O O Si Si O O O O O Si O O Si O O O O O O O Hf O Hf Hf O Hf Hf Hf O Hf O O O O O O O Hf Hf O Hf Hf O O O O Hf O O O Hf O O O O Hf O O O O O Hf O O O Hf Hf Hf O Hf O O O Hf Hf O O O O O O O O O O Hf Hf O O O Hf O O Ti Ti O Ti O Ti O O Te O O O O O O O Ti O O O Te Ti O", "tags": "110111010000111101000011111101010110011010100010111110011111100110000001211121212222122121212111212211212112111221112111122221221122122221211122111111111111111111111111", "positions_angstrom": [[6.52, 0.876, 10.542], [3.5, 9.384, 15.327], [5.738, 10.232, 6.198], [5.946, 9.271, 15.07], [2.068, 9.616, 9.57], [4.287, 2.9, 12.352], [6.43, 6.566, 7.427], [1.072, 3.652, 14.697], [1.25, 0.537, 7.311], [0.655, 1.933, 5.191], [3.642, 8.702, 6.636], [6.142, 5.999, 8.948], [4.027, 2.036, 13.648], [5.393, 7.216, 9.859], [0.158, 9.03, 11.325], [1.834, 0.977, 16.354], [0.728, 7.141, 7.828], [2.286, 1.748, 9.341], [9.621, 7.134, 5.281], [8.644, 1.46, 8.166], [10.139, 5.967, 7.585], [3.02, 0.403, 5.518], [7.189, 6.786, 12.393], [8.836, 9.986, 14.971], [2.48, 4.954, 16.477], [4.052, 0.226, 10.732], [2.404, 7.593, 11.436], [2.442, 4.468, 14.978], [0.461, 9.756, 5.086], [6.175, 10.397, 13.964], [0.999, 1.764, 8.348], [4.812, 2.796, 9.64], [2.16, 6.698, 7.175], [0.839, 7.336, 9.41], [3.631, 3.172, 14.862], [4.944, 6.432, 6.712], [1.363, 0.512, 5.695], [7.521, 2.465, 8.806], [9.374, 0.512, 16.161], [7.773, 0.113, 7.94], [3.142, 0.294, 9.408], [8.379, 9.39, 5.769], [9.829, 9.377, 13.821], [7.14, 9.61, 6.826], [4.124, 10.233, 6.576], [3.674, 7.267, 7.347], [5.802, 9.788, 12.498], [10.28, 2.947, 6.176], [1.412, 8.417, 10.472], [9.91, 8.302, 12.59], [3.856, 8.359, 16.566], [6.341, 2.383, 9.919], [1.757, 2.409, 11.71], [0.056, 8.493, 7.232], [9.87, 8.713, 5.779], [5.571, 10.137, 10.941], [1.78, 1.925, 20.126], [8.38, 7.868, 12.125], [3.78, 6.531, 18.685], [2.855, 4.845, 10.933], [7.733, 0.322, 14.106], [9.252, 5.818, 6.229], [8.962, 2.128, 6.714], [5.769, 8.824, 10.008], [7.739, 4.468, 16.267], [9.746, 4.379, 5.585], [3.961, 7.389, 8.942], [6.796, 8.162, 7.49], [7.65, 5.815, 6.634], [4.055, 0.388, 8.069], [0.745, 3.134, 7.491], [10.038, 1.399, 9.02], [5.521, 6.938, 22.295], [0.338, 1.401, 14.14], [5.591, 0.574, 18.482], [9.028, 6.046, 18.491], [5.52, 3.054, 23.768], [7.236, 8.594, 19.731], [3.77, 4.35, 23.398], [0.263, 3.449, 19.619], [2.021, 3.054, 23.771], [7.272, 9.601, 23.396], [0.271, 0.571, 22.01], [7.27, 3.1, 21.814], [0.316, 10.143, 18.316], [5.523, 8.306, 23.766], [5.52, 0.246, 23.82], [2.768, 5.538, 13.832], [3.769, 3.099, 21.814], [10.528, 2.267, 15.928], [3.771, 9.6, 23.396], [9.031, 7.215, 20.166], [7.268, 4.35, 23.398], [1.837, 6.089, 18.056], [5.598, 7.182, 20.17], [7.406, 4.534, 17.916], [3.771, 0.572, 22.007], [8.995, 9.715, 19.955], [9.019, 6.936, 22.296], [0.274, 8.35, 21.81], [10.622, 4.816, 18.046], [9.093, 1.956, 20.105], [0.271, 9.598, 23.397], [7.267, 9.912, 18.147], [3.772, 5.822, 22.009], [6.594, 6.972, 13.879], [5.914, 6.736, 11.353], [2.02, 6.936, 22.294], [5.338, 1.387, 16.609], [2.178, 4.386, 19.465], [5.56, 1.93, 20.127], [9.021, 8.305, 23.767], [9.02, 0.247, 23.825], [7.326, 3.264, 19.718], [3.596, 1.527, 18.496], [1.911, 7.269, 20.105], [0.272, 3.098, 21.816], [8.959, 0.584, 18.46], [0.31, 8.628, 19.69], [3.844, 3.23, 19.652], [8.319, 8.663, 15.74], [5.522, 1.687, 22.296], [3.772, 8.349, 21.812], [2.02, 5.496, 23.822], [5.52, 5.496, 23.823], [5.601, 5.883, 18.499], [2.021, 1.686, 22.298], [9.022, 3.055, 23.771], [7.999, 5.347, 12.405], [5.615, 4.482, 19.964], [9.017, 5.496, 23.824], [7.269, 5.822, 22.009], [2.427, 7.71, 16.942], [7.274, 8.351, 21.811], [2.02, 8.304, 23.765], [7.273, 0.574, 22.008], [2.022, 0.245, 23.824], [3.8, 8.372, 19.706], [0.27, 4.35, 23.4], [2.252, 9.786, 19.698], [7.235, 7.141, 18.28], [8.976, 4.529, 19.922], [9.023, 1.687, 22.299], [0.268, 5.822, 22.01], [5.106, 7.238, 16.449], [3.281, 3.194, 10.814], [6.804, 7.648, 15.536], [9.174, 2.747, 12.279], [1.775, 6.021, 12.344], [2.92, 0.87, 13.652], [1.856, 0.768, 18.634], [10.594, 7.325, 18.158], [4.624, 3.969, 17.799], [1.875, 10.315, 14.838], [8.927, 3.454, 15.881], [10.709, 2.121, 18.027], [7.312, 1.886, 18.275], [6.367, 3.968, 15.557], [6.839, 3.483, 11.028], [0.588, 4.655, 12.294], [4.312, 9.299, 17.848], [4.985, 3.031, 16.3], [5.463, 9.688, 20.018], [5.425, 1.358, 14.058], [0.358, 7.082, 13.029], [7.568, 3.54, 12.721], [0.497, 2.921, 12.816], [8.05, 6.028, 16.056]]}, "run_times": ["melt and quench of 2 cells with the learned potential PET-MAD, 64 runs (168 atoms): 2,744 to 5,994 s each on 4 vCPUs (AMD EPYC, Intel Xeon).", "r²SCAN relaxation, 128 runs (168 atoms): 97 to 1,153 s each on 16 vCPUs (AMD EPYC, Intel Xeon).", "HSE06 single point, 4 runs (168 atoms): 422 to 689 s each on 16 vCPUs (AMD EPYC, Intel Xeon)."]}